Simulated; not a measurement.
{"formula": "KNa2YSi6O15", "space_group": "Imma", "property": "point defect", "of": {"defect": "interstitial H"}, "method": {"name": "HSE06 supercell at one k-point, with the atoms held where r²SCAN left them after a search in PBEsol, and corrected for its size", "program": "VASP 6.6.1, with our DFT code for the band gap and the permittivities, and pydefect 0.10.1 for the correction", "known_error": "Hydrogen's levels were 0.09 eV from measured ones on average in eight semiconductors, though in wide gaps it came out deep where a shallow state is also seen."}, "notes": ["Charges from +1 to −1 were calculated, in a supercell of 100 atoms whose images lie 10.1 Å apart. There, at one mean-value k-point, away from Γ, VASP relaxed eleven defect structures with PBEsol, and then, with r²SCAN, the best at each charge that the defect held. A relaxation stops, often at its first step in the second functional, once it is predicted to gain under 4 meV more in the first or 8 meV in the second, and that gain is counted. One that runs out of steps may have up to 50 meV left. The size correction (after Kumagai and Oba) uses a static permittivity of 5.8 to 7.6 by axis.", "Only its likeliest places were calculated, so a lower one may have been missed. Only the nearest neighbours are listed, so longer bonds may be left out.", "The remaining notes are on the crystal's structure and ground state.", "The gap in r²SCAN is typically 20 to 30% too narrow, by our tests."], "caution": "Some of these results are doubtful; see the notes after them.", "values": {"host_band_gap_eV": 6.71, "stable_charges": [1, -1], "transition_levels": [{"charges": "+1/-1", "above_valence_band_eV": 4.63, "below_conduction_band_eV": 2.08}]}, "structure": {"cell": {"a": 8.567, "b": 14.973, "c": 10.611}, "sites": [["K", "4e", 0, 0.25, 0.1803], ["Na", "8g", 0.25, 0.508, 0.25], ["Y", "4a", 0, 0, 0], ["Si", "8h", 0, 0.15, 0.7154], ["Si", "16j", 0.1722, 0.1456, 0.4686], ["O", "4e", 0, 0.25, 0.7749], ["O", "8h", 0, 0.0724, 0.8163], ["O", "8h", 0, 0.1202, 0.408], ["O", "8i", 0.2043, 0.25, 0.429], ["O", "16j", 0.1526, 0.1391, 0.6218], ["O", "16j", 0.1906, 0.0862, 0.0847]], "relaxed_in": "r²SCAN", "starting_structure": "a calculated one from the Materials Project"}, "ground_state": {"method": "r²SCAN", "program": "our DFT code", "energy_above_hull_meV_per_atom": 0, "magnetic_order": "none"}, "notes_on_the_results": {"notes": ["VASP then ran HSE06 on three of the defect's structures and on the perfect cell, with the atoms held. Those are the states that were stable in r²SCAN or might become so, and the hybrid hasn't tested any other charge. The valence-band top is the perfect cell's highest level, moved by r²SCAN's step from its k-point to the true top, and the gap of 6.7 eV is HSE06's by our DFT code.", "As the Fermi level rises through the gap, the defect's charge goes from +1 to −1. (+1/−1) lies 4.63 eV above the valence-band top and 2.08 eV below the conduction-band bottom. It takes more than one electron at once (negative U), and there the charge 0 lies 0.92 eV higher.", "Counting from the valence-band top, the study from r²SCAN's energies, in the same gap, has (+1/−1) at 4.53 eV.", "At a charge of +1, it has 1 O at 1.12 Å. At a charge of −1, it has 1 Si at 1.57 Å.", "HSE06 often makes so wide a gap too narrow, by a few tenths of an eV or, in the widest, by over 2 eV, so levels may lie further from one edge or both than is given, and one just inside the true gap may be missed."]}, "run_times": {"this_property": ["Our DFT code, r²SCAN single point (50 atoms, 16 k-points): 23 s on 4 vCPUs (AMD EPYC).", "Our DFT code, HSE06 single point with band energies (50 atoms, 16 k-points, bands at 2 k-points): 3.1 min on 32 vCPUs (AMD EPYC).", "Our DFT code, r²SCAN single point with band energies (50 atoms, 36 k-points, bands at 4 k-points): 26 s on 16 vCPUs (AMD EPYC).", "Our DFT code, r²SCAN DFPT Γ-point phonons, permittivity and Born charges with their ground state (50 atoms, 16 k-points, further k-points of its own for the field's response): 2.2 min on 16 vCPUs (AMD EPYC).", "pydefect, finite-size charge corrections, 13 runs: 2 to 3 s each on 4 vCPUs (AMD EPYC), summing to 38 s.", "Its runs, timed or not, include those on the perfect crystal, and the semilocal search for the defect's structures."]}}